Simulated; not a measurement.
{"formula": "SrLuCuSe2S", "space_group": "Cmcm", "property": "orbital make-up of the electronic states", "method": {"name": "r²SCAN, with Löwdin's projections of the states", "program": "our DFT code", "known_error": "In our tests on 61 crystals, our DFT code and VASP agreed within 0.05 eV on a centre and 1 point on a share nine times in ten, but another choice of orbitals often changes a share by 10 to 60% of itself, and typically moves a centre by 0.1 eV, or by 0.3 for an early metal's d and 0.7 for a metal's p."}, "notes": ["Our DFT code projects the states on free atoms' orbitals, made orthogonal by Löwdin's method, and our own script averages over energy, so counts and shares are approximate.", "A shell's centre is the mean energy of the middle 80% of its filled states, over all its element's atoms, and its marks are the means around their 10% and 90% points. Its count includes its share of the bonds, so a formally empty shell has one too.", "Energies are from the valence-band top, and states are counted down to −12 eV, or −17 for Lu 5d, Se 4p and S 3p. A shell may have gaps between its marks, so its centre is a mean and needn't be a level. Weight in a distant band can pull a mark far out, and the centre too.", "The shares of the highest filled and the lowest empty state are means over any states that are degenerate with them. Those within 0.3 eV can differ, since a flatter band nearby can outweigh that state.", "The rest of the states lies in shells that aren't named, such as most elements' outer s, or in no orbital, as between the atoms. Most metals' empty p shells aren't projected on, so their neighbours' counts and shares take in part of that weight.", "The empty d shell of Sr is projected on for the shares, and not for the counts.", "The d shells of Sr and Lu are wide enough to take in part of the neighbours' states, so their weight in the filled states can be too high.", "r²SCAN puts Lu's filled 4f levels too high, so their centre is too shallow.", "These states are calculated without spin–orbit coupling, which would split Lu 4f and Se 4p.", "The remaining notes are on the crystal's structure and ground state.", "r²SCAN puts Cu's and Ag's filled d levels too high, so such a compound's gap is typically 0.6 to 1.1 eV too narrow, and can close."], "structure": {"cell": {"a": 3.998, "b": 13.377, "c": 10.133}, "sites": [["Sr", "4c", 0, 0.2612, 0.25], ["Lu", "4a", 0, 0, 0], ["Cu", "4c", 0, 0.5254, 0.25], ["Se", "8f", 0, 0.3604, 0.5616], ["S", "4c", 0, 0.9303, 0.25]], "relaxed_in": "r²SCAN", "starting_structure": "a calculated one from the Open Quantum Materials Database"}, "values": {"filled_shells": {"Lu 5d": {"electrons_per_atom": 2.0, "centre_eV": null, "lower_mark_eV": null, "upper_mark_eV": -1.2}, "Lu 4f": {"electrons_per_atom": 14.0, "centre_eV": -4.81, "lower_mark_eV": -4.9, "upper_mark_eV": -4.7}, "Cu 3d": {"electrons_per_atom": 9.7, "centre_eV": -1.97, "lower_mark_eV": -3.6, "upper_mark_eV": -0.8}, "Se 4p": {"electrons_per_atom": 5.0, "centre_eV": -2.71, "lower_mark_eV": -4.4, "upper_mark_eV": -0.9}, "S 3p": {"electrons_per_atom": 5.0, "centre_eV": -3.65, "lower_mark_eV": -5.1, "upper_mark_eV": -1.0}}, "shares_within_0.3_eV_of_the_valence_band_top_percent": {"Se 4p": 37, "Cu 3d": 36, "S 3p": 21, "Lu 5d": 2, "Sr 4d": 1, "the rest": 2}, "shares_within_0.3_eV_of_the_conduction_band_bottom_percent": {"Lu 5d": 51, "Sr 4d": 30, "Cu 3d": 5, "Se 4p": 4, "S 3p": 3, "the rest": 7}, "shares_of_the_highest_filled_state_percent": {"Se 4p": 37, "Cu 3d": 35, "S 3p": 26, "the rest": 1}, "shares_of_the_lowest_empty_state_percent": {"Lu 5d": 50, "Sr 4d": 31, "Cu 3d": 6, "S 3p": 3, "Se 4p": 3, "the rest": 8}}, "ground_state": {"method": "r²SCAN", "program": "our DFT code", "energy_above_hull_meV_per_atom": 0, "magnetic_order": "none"}, "notes_on_the_results": {"notes": ["Part of Lu 5d lies far down, among the s bands, which pull its lower mark down to −12.8 eV, and can pull its centre too, which comes out at −4.26 eV, so neither is given as a value."]}, "run_times": {"this_property": ["Our DFT code, r²SCAN single point with density of states, 2 runs (12 atoms, 147 k-points, 1,350-point k-mesh for the density of states): 33 to 69 s each on 16 vCPUs.", "Of these, the runs added for the analysis of the shells (methods run: r²SCAN) used 18 vCPU-minutes.", "Of these, the runs added for the analysis of the band edges (methods run: r²SCAN) used 8.8 vCPU-minutes.", "A calculation may also rest on runs that weren't added for it."]}}